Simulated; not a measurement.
{"formula": "La3Si2", "space_group": "P4/mbm", "property": "magnetic moments under pressure", "method": {"name": "r²SCAN, from cells of slightly less and more volume with the shape and atoms relaxed, at 0 K", "program": "dft", "known_error": "In our tests of r²SCAN on three strongly magnetic metals, the net moment's fall with pressure was within 12% of the measured one in two of them, but three times too small in YFe₂, and in 29 crystals whose d ln m/d ln V was 1 or more, another meta-GGA found no magnetic order in half, and typically differed by a factor of two in the rest."}, "caution": "The crystal's structure or ground state is in some doubt; see the notes after the results.", "structure": {"cell": {"a": 7.954, "c": 4.471}, "sites": [["La", "2a", 0, 0, 0], ["La", "4h", 0.1763, 0.6763, 0.5], ["Si", "4g", 0.3915, 0.8915, 0]], "relaxed_in": "r²SCAN", "starting_structure": "a calculated one from the Materials Project"}, "values": {"log_moment_slope_with_log_volume": 1.02, "hydrostatic_bulk_modulus_GPa": 58.1}, "ground_state": {"method": "r²SCAN", "program": "dft", "energy_above_hull_meV_per_atom": 12, "magnetic_order": "ferromagnetic", "kind_of_order_is_decided_in_this_method": false}, "notes_on_the_results": {"notes": ["With 2% less and more volume (steps of 0.02 in ln V), and the shape and atoms relaxed, in the same magnetic order, the pressure changes by +1.20 and −1.12 GPa, which is a bulk modulus of 58.1 GPa. Each 1% of volume changes a by 0.29% and c by 0.41%.", "The integral of the spin density's size, which is 0.16 μB per atom, changes by −2.41% when squeezed and by +1.68% when stretched, so d ln m/d ln V is 1.02. The net moment changes by −0.016 and +0.010 μB per formula unit.", "The remaining notes are on the crystal's structure and ground state.", "The magnetic order is undecided, since the lowest states are too close to rank with confidence. DFT often gives a metal weak moments that the real one lacks, so this one's may not be real."]}, "run_times": {"this_property": ["r²SCAN relaxation in a fixed cell, 5 runs (10 atoms, 350 k-points, spin-polarised): from 17 s (1 step) to 32 s (2 steps) on 16 vCPUs (AMD EPYC), summing to 2.0 min."]}}